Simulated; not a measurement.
{"formula": "C12H10N2S2Sn", "space_group": "P-1", "property": "electric field gradients and quadrupole couplings", "method": {"name": "r²SCAN+rVV10", "program": "dft", "known_error": "In our tests on 74 crystals, 83 quadrupole couplings of various elements lay typically 10% from the measured ones, and within 25% four times in five, though small ones can be far off."}, "notes": ["The gradients are for atoms at rest. Vzz is the tensor's principal value of largest size. A coupling is the size of eQVzz/h, for the isotope's tabulated quadrupole moment Q (Stone, IAEA, INDC(NDS)-0833, 2021). A site's number counts its element's sites in the structure's order.", "Spin–orbit coupling is left out, which can move the gradients at and beside Sn. In our tests it moved some heavy elements' by next to nothing, and Bi's in Bi₂Se₃ by over half.", "Our tests had no ²H, and no ¹⁴N in a molecule. Where water or a CH₃, NH₃ or NH₄ group turns, a measured coupling is an average, and can be far smaller.", "The remaining notes are on the crystal's structure and ground state.", "In a crystal of molecules, the gap in r²SCAN+rVV10 was typically 35 to 45% narrower than by G₀W₀ in our tests."], "values": {"sites": {"N1": {"Vzz_1e21_V_per_m2": 3.24, "asymmetry": 0.12, "Vzz_axis": "towards a neighbouring S", "isotope": "14N", "quadrupole_coupling_size_MHz": 1.6, "highest_NQR_line_MHz": 1.25}, "N2": {"Vzz_1e21_V_per_m2": -6.57, "asymmetry": 0.51, "Vzz_axis": "at 60° to its shortest bond (to S)", "isotope": "14N", "quadrupole_coupling_size_MHz": 3.25, "highest_NQR_line_MHz": 2.85}, "H1": {"Vzz_1e21_V_per_m2": 2.83, "asymmetry": 0.06, "isotope": "2H", "quadrupole_coupling_size_MHz": 0.196, "highest_NQR_line_MHz": 0.15}, "H2": {"Vzz_1e21_V_per_m2": 2.84, "asymmetry": 0.08, "isotope": "2H", "quadrupole_coupling_size_MHz": 0.196, "highest_NQR_line_MHz": 0.151}, "H3": {"Vzz_1e21_V_per_m2": 2.89, "asymmetry": 0.06, "isotope": "2H", "quadrupole_coupling_size_MHz": 0.2, "highest_NQR_line_MHz": 0.153}, "H4": {"Vzz_1e21_V_per_m2": 2.85, "asymmetry": 0.06, "isotope": "2H", "quadrupole_coupling_size_MHz": 0.197, "highest_NQR_line_MHz": 0.151}, "H5": {"Vzz_1e21_V_per_m2": 2.95, "asymmetry": 0.07, "isotope": "2H", "quadrupole_coupling_size_MHz": 0.204, "highest_NQR_line_MHz": 0.156}, "H6": {"Vzz_1e21_V_per_m2": 2.92, "asymmetry": 0.05, "isotope": "2H", "quadrupole_coupling_size_MHz": 0.202, "highest_NQR_line_MHz": 0.154}, "H7": {"Vzz_1e21_V_per_m2": 2.87, "asymmetry": 0.06, "isotope": "2H", "quadrupole_coupling_size_MHz": 0.199, "highest_NQR_line_MHz": 0.152}, "H8": {"Vzz_1e21_V_per_m2": 2.88, "asymmetry": 0.05, "isotope": "2H", "quadrupole_coupling_size_MHz": 0.199, "highest_NQR_line_MHz": 0.152}, "H9": {"Vzz_1e21_V_per_m2": 2.86, "asymmetry": 0.07, "isotope": "2H", "quadrupole_coupling_size_MHz": 0.198, "highest_NQR_line_MHz": 0.152}, "H10": {"Vzz_1e21_V_per_m2": 2.85, "asymmetry": 0.06, "isotope": "2H", "quadrupole_coupling_size_MHz": 0.197, "highest_NQR_line_MHz": 0.151}, "Sn": {"Vzz_1e21_V_per_m2": -28.3, "asymmetry": 0.74}, "C1": {"Vzz_1e21_V_per_m2": 3.04, "asymmetry": 0.04}, "C2": {"Vzz_1e21_V_per_m2": 2.97, "asymmetry": 0.06}, "C3": {"Vzz_1e21_V_per_m2": 2.42, "asymmetry": 0.59}, "C4": {"Vzz_1e21_V_per_m2": 3.15, "asymmetry": 0.07}, "C5": {"Vzz_1e21_V_per_m2": 2.51, "asymmetry": 0.46}, "C6": {"Vzz_1e21_V_per_m2": 2.89, "asymmetry": 0.18}, "C7": {"Vzz_1e21_V_per_m2": 2.86, "asymmetry": 0.07}, "C8": {"Vzz_1e21_V_per_m2": 3.07, "asymmetry": 0.18}, "C9": {"Vzz_1e21_V_per_m2": 2.95, "asymmetry": 0.14}, "C10": {"Vzz_1e21_V_per_m2": 2.98, "asymmetry": 0.08}, "C11": {"Vzz_1e21_V_per_m2": 3.26, "asymmetry": 0.07}, "C12": {"Vzz_1e21_V_per_m2": 3.18, "asymmetry": 0.06}, "S1": {"Vzz_1e21_V_per_m2": 23.7, "asymmetry": 0.12, "isotope": "33S", "quadrupole_coupling_size_MHz": 39.8, "highest_NQR_line_MHz": 20.0}, "S2": {"Vzz_1e21_V_per_m2": 12.6, "asymmetry": 0.61, "isotope": "33S", "quadrupole_coupling_size_MHz": 21.1, "highest_NQR_line_MHz": 11.2}}}, "structure": {"cell": {"a": 8.843, "b": 9.154, "c": 9.422, "alpha": 63.1, "beta": 66.73, "gamma": 70.46}, "sites": [["N", "2i", 0.147, 0.4473, 0.027], ["N", "2i", 0.3184, 0.417, 0.2151], ["H", "2i", 0.0119, 0.7893, 0.5286], ["H", "2i", 0.0529, 0.1977, 0.6954], ["H", "2i", 0.1597, 1.02, 0.3277], ["H", "2i", 0.1588, 0.9009, 0.7354], ["H", "2i", 0.2844, 0.1333, 0.05], ["H", "2i", 0.3237, 0.7198, 0.9336], ["H", "2i", 0.3796, 0.8371, 0.0965], ["H", "2i", 0.4073, 0.2473, 0.4976], ["H", "2i", 0.4468, 0.5224, 0.7037], ["H", "2i", 0.4521, 1.0036, 0.3143], ["Sn", "2i", 0.0757, 0.4513, 0.8179], ["C", "2i", 0.1276, 0.1205, 0.7809], ["C", "2i", 0.1392, 0.7805, 0.5238], ["C", "2i", 0.1633, 0.1888, 0.8673], ["C", "2i", 0.1858, 0.9525, 0.8043], ["C", "2i", 0.2173, 0.6398, 0.6318], ["C", "2i", 0.2231, 0.9111, 0.4096], ["C", "2i", 0.2556, 0.0852, 0.9797], ["C", "2i", 0.2777, 0.8505, 0.9167], ["C", "2i", 0.3112, 0.9163, 1.0058], ["C", "2i", 0.3816, 0.6303, 0.6222], ["C", "2i", 0.3864, 0.9017, 0.4018], ["C", "2i", 0.4658, 0.7606, 0.5076], ["S", "2i", 0.1434, 0.4957, 0.3321], ["S", "2i", 0.3201, 0.3933, 0.0599]], "relaxed_in": "r²SCAN+rVV10", "starting_structure": "a measured one from the Crystallography Open Database"}, "ground_state": {"method": "r²SCAN+rVV10", "program": "dft", "energy_above_hull_meV_per_atom": 313, "magnetic_order": "none"}, "notes_on_the_results": {"notes": ["By Löwdin's projections, N1's p orbital along the axis of Vzz holds 1.26 electrons, and the two across it 1.51 each on average; N2's p orbital along the axis of Vzz holds 1.56 electrons, and the two across it 1.23 each on average. These counts move charge from anions to cations, so they compare only between sites with like neighbours, and to about 0.03 electron. In our tests such counts followed large changes of a gradient, but not always those of about 10%."]}, "run_times": {"this_property": ["r²SCAN+rVV10 single point with electric field gradients (54 atoms, 80 k-points): 27 s on 16 vCPUs (AMD EPYC).", "r²SCAN+rVV10 single point (54 atoms, 80 k-points): 57 s on 16 vCPUs (AMD EPYC).", "Together these used 22 vCPU-minutes."]}}